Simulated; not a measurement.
{"formula": "AgInTeS", "space_group": "I2_12_12_1", "property": "large polarons", "method": {"name": "r²SCAN+rVV10, by Fröhlich's model and Feynman's solution of it, from the band masses, the Born charges and the vibrations at Γ, with the response to a field in r²SCAN", "program": "dft", "known_error": "In our tests on six simple semiconductors and halides, the electrons' coupling lay within 20% of the value that follows from measurements in five (listed by Devreese, arXiv:cond-mat/0004497) and was half of it in CuCl (whose measured phonon we took from memory), and holes, edges of d or f bands and compounds of Pb, Bi or Po weren't tested."}, "notes": ["Spin–orbit coupling is left out. Where an edge is made of the levels of In or Te, other than s levels, it can change that carrier's mass severalfold, and the other values change with the mass.", "Masses are in electron masses, at the polar phonons' energy from each band edge, and α is the Fröhlich coupling. The model leaves out short-range forces, which can trap a carrier whatever its α.", "Here k is in the reciprocal vectors of the cell that is given.", "The remaining notes are on the crystal's structure and ground state.", "r²SCAN+rVV10 puts Cu's and Ag's filled d levels too high, so such a compound's gap is typically 0.6 to 1.1 eV too narrow, and can close.", "With spin–orbit coupling a gap in r²SCAN+rVV10 is usually too narrow, so it needn't be nearer the real one than the gap without."], "caution": "Some of these results are doubtful; see the notes after them.", "structure": {"cell": {"a": 6.017, "b": 6.318, "c": 11.949}, "sites": [["Ag", "4c", 0, 0.25, 0.0927], ["In", "4c", 0, 0.25, 0.6194], ["Te", "4a", 0.7733, 0, 0.25], ["S", "4b", 0.25, 0.975, 0]], "relaxed_in": "r²SCAN+rVV10", "starting_structure": "a calculated one, made by putting other elements into a structure from the Materials Project or the Crystallography Open Database and relaxing it with the learned potential PET-OMat"}, "values": {"electron_frohlich_coupling": 0.234, "electron_polaron_binding_meV": 6.3, "electron_polaron_mass_m_e": 0.1, "hole_frohlich_coupling": 0.592, "hole_polaron_binding_meV": 16, "hole_polaron_mass_m_e": 0.91, "mean_longitudinal_polar_phonon_meV": 27}, "ground_state": {"method": "r²SCAN+rVV10", "program": "dft", "energy_above_hull_meV_per_atom": 44, "magnetic_order": "none"}, "notes_on_the_results": {"notes": ["ε∞ is 8.16 and ε₀ is too large to be sure of, and 1/ε∞ − 1/ε₀, as a mean over directions, is 0.0325. The longitudinal polar modes that screen most lie between 16 and 38 meV.", "Electrons, at Γ: the conductivity mass is 0.098, and α uses ⟨√m⟩² = 0.098. Summed over the polar modes, α is 0.23, and with a mean phonon of 27 meV the length √(ħ/2mω) is 38.2 Å. The polaron is bound by 6.3 meV, and its mass is 0.10.", "Holes, at Γ: the conductivity mass is 0.81, and α uses ⟨√m⟩² = 0.62, over 2 bands. Summed over the polar modes, α is 0.59, and with a mean phonon of 27 meV the length √(ħ/2mω) is 15.1 Å. The polaron is bound by 15.9 meV, and its mass is 0.91. By direction and band, the masses run from about 0.10 to 2.5 or more, so one mass stands for them only roughly. Another valley at a point near k = (0.49, 0.48, 0), 0.07 eV further from the gap, is left out.", "The lowest vibration at Γ, at 6i cm⁻¹, is too near zero to tell whether the crystal would distort.", "With so narrow a calculated gap, ε∞ and a light band's mass can be far off, and the polarons' values with them."]}, "run_times": {"this_property": ["r²SCAN+rVV10 finite-difference Γ-point phonons with their ground state, 2 runs (8 atoms): 1.9 min (180 k-points) and 5.5 min (720 k-points) on 16 vCPUs (AMD EPYC).", "r²SCAN DFPT permittivity and Born charges with their ground state (8 atoms, 180 k-points, further k-points of its own for the field's response): 64 s on 16 vCPUs (AMD EPYC).", "r²SCAN+rVV10 single point with band energies, 4 runs (8 atoms, 5×5×5 k-mesh): from 14 s (bands at 9 k-points) to 26 s (bands at 19 k-points) on 4 vCPUs (AMD EPYC), summing to 80 s.", "Together these used 2.4 vCPU-hours."]}}